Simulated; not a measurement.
{"film": "amorphous In–Ga–Zn oxide (In:Ga:Zn = 1:1:2)", "defect": "an oxygen vacancy", "method": "Plane-wave PAW DFT in VASP 6.6.1, with the potentials In_d, Ga_d_GW, Zn, O and H, at 450 eV, in a periodic amorphous cell of about 72 metal atoms, made self-consistent at the one k-point (¼, ¼, ¼). Each run begins with a rough one in PBEsol, which in a charged cell gives a BRMIX warning, as it starts from neutral atoms. Every run is a single point at a structure that r²SCAN relaxed in our DFT code, in a cell that a learned potential had quenched. A defect's structure is a minimum from a search about one site. It needn't be the lowest there, nor its charge the stable one. The cell has one defect for about 100 O, and a uniform background cancels any charge. Its O are matched to the perfect film's by the least movement, which also names any vacant site, and a distance from the defect is from the nearest of that site and its H. r²SCAN and LAK are meta-GGAs, and HSE06 is a screened hybrid. A quadrupole coupling, as NMR sees it, is C_Q = eQV_zz/h, where V_zz is the largest principal value in size of the electric field gradient at the nucleus, with the atoms at rest and no spin. η is that tensor's asymmetry, from 0 to 1, and near 1 the sign of C_Q means little. Q is 2.85783 for ²H, −25.58 for ¹⁷O, 772 for ¹¹⁵In, 107 for ⁷¹Ga and 122 for ⁶⁷Zn, in mb (Pyykkö, Mol. Phys. 116, 1328, 2018), the last good to 8%. The cores are frozen, so their polarisation is left out. The atoms described are any H, any hydroxyl's O, the nearest metal to any H on metal and, where electrons are trapped, the nearby metal or pair of metals whose spheres gain most s electrons in r²SCAN. Beside an H, those must also match the metals that hold the electrons in our DFT code. If that leaves no O or no metal, the most changed one is added, which is that within 4 Å whose 1s level the defect moves most, up or down. In, Ga and Zn count as bonded to O within 2.65, 2.35 and 2.5 Å, and to H within 2.45, 2.2 and 2.25, and H to O within 1.3.", "film's_making": "The film is modelled by 8 cubic, periodic and stoichiometric cells of 162 atoms, with no surface and no hydrogen of their own. A learned potential cooled each from a melt, at 30 K/ps from 1,900 to 700 K, at no pressure. Most compositions were cooled more slowly, but those like this one then tend to crystallise. r²SCAN relaxed the cells to zero pressure, though a cube keeps a shear stress of about 1 GPa, and aged them: it put a vacancy (neutral, and +2) or a proton at each O, or a hydride beside each metal atom, relaxed, undid that and relaxed again, and kept any form that was over 0.04 eV lower with no O–O or metal–metal bond. A wider search can still find lower ones. A sputtered or ALD film isn't made so, and its structure may differ.", "known_errors": "Against PySCF's r²SCAN with all electrons in 11 small molecules, the gradients at In, Ga and Zn were on average 10 to 12% too small with the usual potentials, and 2 to 4% with semicore ones, which free the next s and p shells. With either they were about 4% too small at O, and 3% too large at H. In four cells of amorphous InGaZnO₄, semicore potentials raised In's by 10%, Ga's by 9% and Zn's by 4%. No value here is corrected for that. In five defects' cells with the usual potentials, a cutoff of 600 eV or four k-points moved an element's in r²SCAN by under 1% on average. No larger cell was tried, and no second code has repeated a film.", "lab_check": "Against seven measured couplings of Zn, Ga and O in crystalline oxides and hydroxides, r²SCAN's median miss was 20%, which misses our bar of 15%, LAK's 20% and HSE06's 18%. r²SCAN's were 20 to 26% too small at three Ga, 43% at the one Zn, and up to 17% too large at three O. With semicore potentials, which we tried afterwards, its median miss was 18%. We found none at In or H, or in a film.", "series": "Quadrupole couplings: oxygen vacancies in amorphous In–Ga–Zn oxide (In:Ga:Zn = 1:1:2)", "cell": {"name": "cell 3, site 87", "atoms_with_no_defect": "In18 Ga18 Zn36 O90", "side_Å": 12.61, "film's_density_g/cm³": 5.67}, "charge": "0", "metals_about_the_vacant_site_in_the_perfect_film": "Ga2Zn", "atoms_within_4_Å_of_the_defect_or_described_below,_by_their_numbers_in_this_cell,_xyz_in_Å": "the vacant site: 0.00 0.00 0.00; Ga 32: 0.82 1.11 -0.76; Ga 34: -0.22 -1.36 -0.79; Zn 47: -1.66 0.08 1.75; O 86: -1.86 -1.47 0.62; O 129: 0.51 2.82 -0.06; O 109: 2.63 1.28 -0.13; O 94: 0.44 -3.01 -0.23; O 82: -1.57 -1.79 -2.02; O 151: 0.94 1.48 -2.60; Zn 49: -0.56 2.67 1.58; O 156: -2.34 1.83 1.16; O 112: 1.44 -1.61 -2.41; O 101: -0.22 1.34 3.01; Zn 64: 3.24 0.23 1.44; O 139: 3.15 -1.59 0.63; Zn 36: 3.02 -1.71 -1.25; Ga 28: 1.30 -0.10 -3.46; Zn 67: -3.13 2.05 -0.64; In 3: 1.86 -3.06 1.31; In 12: -3.39 -1.57 -0.96; O 141: -1.87 2.88 -1.79", "nuclei": [{"nucleus": "¹⁷O of atom 86", "is": "the most changed O within 4 Å", "neighbours_(and_how_many_O_each_metal_has)": "Zn at 1.92 Å (4 O), In at 2.13 Å (5 O), Ga at 2.16 Å (4 O), In at 2.21 Å (6 O)", "from_the_defect_Å": 2.45, "in_the_perfect_film": "Zn at 1.99 Å (4 O), In at 2.07 Å (5 O), In at 2.13 Å (6 O), Ga at 2.25 Å (5 O)", "moved_from_there_Å": 0.22, "in_the_perfect_film_in_r²SCAN": {"C_Q_MHz": 2.57, "η": 0.98}, "C_Q_MHz": {"r²SCAN": -2.73, "LAK": -2.55, "HSE06": -2.85}, "η": {"r²SCAN": 0.32, "LAK": 0.31, "HSE06": 0.36}}, {"nucleus": "⁷¹Ga of atom 34", "is": "a metal with a share of the trapped electrons", "neighbours": "O at 1.87, 1.87, 2.16 and 2.34 Å; nearest metal Ga at 2.68 Å", "from_the_defect_Å": 1.59, "in_the_perfect_film": "O at 1.83, 1.84, 1.86, 2.06 and 2.25 Å; nearest metal Zn at 3.08 Å", "moved_from_there_Å": 0.27, "s_electrons_gained_in_r²SCAN": 0.09, "in_the_perfect_film_in_r²SCAN": {"C_Q_MHz": 26.4, "η": 0.05}, "C_Q_MHz": {"r²SCAN": 28.4, "LAK": 29.7, "HSE06": 29.5}, "η": {"r²SCAN": 0.48, "LAK": 0.53, "HSE06": 0.5}}, {"nucleus": "⁷¹Ga of atom 32", "is": "a metal with a share of the trapped electrons", "neighbours": "O at 1.88, 1.88 and 1.93 Å; nearest metal Ga at 2.68 Å", "from_the_defect_Å": 1.57, "in_the_perfect_film": "O at 1.83, 1.83, 1.84 and 1.88 Å; nearest metal Ga at 2.88 Å", "moved_from_there_Å": 0.3, "s_electrons_gained_in_r²SCAN": 0.07, "in_the_perfect_film_in_r²SCAN": {"C_Q_MHz": 9.8, "η": 0.19}, "C_Q_MHz": {"r²SCAN": -15.1, "LAK": -16.4, "HSE06": -15.9}, "η": {"r²SCAN": 0.78, "LAK": 0.73, "HSE06": 0.77}}], "other_atoms_within_4_Å": {"columns": "the atom (and its neighbours), its distance from the defect in Å, C_Q in MHz in the perfect film in r²SCAN, the same here in r²SCAN, LAK and HSE06, and η here in r²SCAN", "rows": ["Zn 47 (4 O) 2.41 24.4 35.2 36.0 35.7 0.13", "O 129 (InGaZn) 2.87 -2.36 -3.10 -2.96 -3.28 0.65", "O 109 (Ga2Zn) 2.93 4.64 4.58 4.21 4.80 0.64", "O 94 (InGaZn) 3.05 5.22 5.26 4.97 5.44 0.52", "O 82 (In2Ga) 3.12 5.41 5.54 5.12 5.85 0.38", "O 151 (Ga2Zn) 3.13 6.02 5.80 5.39 6.01 0.28", "Zn 49 (4 O) 3.15 -15.8 -15.9 -16.2 -16.6 0.58", "O 156 (Zn4) 3.18 -2.43 -2.64 -2.50 -2.75 0.63", "O 112 (Ga3Zn, was Ga2Zn) 3.24 1.70 -2.48 -2.39 -2.61 0.75", "O 101 (InGaZn2, was InGaZn) 3.31 4.50 3.57 3.34 3.73 0.30", "Zn 64 (5 O) 3.55 22.8 23.6 24.2 23.7 0.27", "O 139 (InZn2) 3.58 3.96 3.64 3.38 3.81 0.55", "Zn 36 (4 O) 3.69 22.7 -23.6 -23.9 -24.5 0.95", "Ga 28 (4 O) 3.69 6.2 11.9 11.9 12.2 0.32", "Zn 67 (4 O) 3.79 15.2 13.8 14.1 14.1 0.80", "In 3 (4 O) 3.81 -149 -181 -180 -196 0.47", "In 12 (6 O) 3.86 214 -242 -241 -257 0.83", "O 141 (InGaZn) 3.87 3.68 3.58 3.34 3.74 0.55"]}, "run_times": ["r²SCAN ground state, with core levels and field gradients, in VASP, 2 runs (161 to 162 atoms): 491 to 879 s each on 16 vCPUs (AMD EPYC, Intel Xeon).", "LAK ground state, with core levels and field gradients, in VASP (161 atoms): 1,016 s on 16 vCPUs (AMD EPYC).", "HSE06 ground state, with core levels and field gradients, in VASP (161 atoms): 3,293 s on 16 vCPUs (AMD EPYC)."]}